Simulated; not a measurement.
{"formula": "Ga(SO4)F", "space_group": "P-1", "property": "lattice thermal conductivity", "of": {"temperature_K": 300}, "method": {"name": "the phonons' Boltzmann equation with three-phonon, four-phonon and isotope scattering, and wave-like tunnelling between branches, on forces from r²SCAN", "program": "The DFT code, phono3py 4.13 and FourPhonon 1.3, with our own scripts for the force constants", "known_error": "In our test of r²SCAN near 300 K on 44 crystals that are bonded in three dimensions, it lay typically 13% above single crystals' measured values and 50% above polycrystals', and one in ten was off by a factor of 2."}, "notes": ["The crystal is taken as perfectly ordered, and any mixing of its elements on one kind of site, as in a solid solution, would usually lower the conductivity, and greatly if their masses differ widely.", "The conductivity is a mean over directions, for the perfect lattice as it is at 0 K, whether or not that survives to this temperature.", "The force constants were fitted to the forces in 142 randomly displaced supercells, with Born charges found by perturbation theory with r²SCAN.", "The strongest bonds set the cubic forces' share, which says little of a loosely held atom.", "The carriers' medians are weighted by the heat that each mode carries, and that of the free path needn't be the product of the other two. These medians follow whichever modes still carry the heat, so more scattering can raise them.", "Branches are counted from the lowest at each wavevector.", "The phonons' mesh has 567 wavevectors, and a listed mode's share of the heat is that of all its equivalent wavevectors together. The modes nearest Γ also stand for the longer waves that the mesh misses, so their shares, and those of the lowest frequencies, depend on the mesh. The four-phonon rates are sampled at random, so the lifetime and share of a mode that is scattered mostly that way can be far off.", "Tunnelling between branches is in the conductivity, and is left out of the shares of the heat and of the medians.", "An element's sites are numbered in the order in which the structure lists them.", "Wavevectors q are in the reciprocal axes of the conventional cell.", "The remaining notes are on the crystal's structure and ground state.", "The gap in r²SCAN is typically 20 to 30% too narrow, by our tests."], "structure": {"cell": {"a": 5.101, "b": 5.053, "c": 7.24, "alpha": 67.61, "beta": 68.44, "gamma": 83.83}, "sites": [["Ga", "1a", 0, 0, 0], ["Ga", "1g", 0, 0.5, 0.5], ["S", "2i", 0.3595, 0.0698, 0.2616], ["O", "2i", 0.2403, 0.2016, 0.4229], ["O", "2i", 0.2159, 0.1703, 0.1045], ["O", "2i", 0.3392, 0.8433, 0.8468], ["O", "2i", 0.3325, 0.7541, 0.369], ["F", "2i", 0.0627, 0.351, 0.7628]], "relaxed_in": "r²SCAN", "starting_structure": "a calculated one from the Open Quantum Materials Database"}, "values": {"conductivity_W_per_m_K": 5.0, "conductivity_by_axis_W_per_m_K": {"a": 5.5, "b": 4.1, "c": 4.6}, "principal_conductivities_W_per_m_K": [3.8, 5.3, 5.8], "isotopically_pure_conductivity_W_per_m_K": 5.0, "conductivity_in_100_nm_grains_W_per_m_K": 3.8, "conductivity_by_axis_within_one_100_nm_grain_W_per_m_K": {"a": 4.2, "b": 3.2, "c": 3.6}, "frequency_below_which_heat_is_carried_in_100_nm_grains_cm-1": {"50%": 88, "90%": 249}, "percent_of_heat_by_the_lowest_three_branches_in_100_nm_grains": 67, "lattice_thermal_diffusivity_mm2_per_s": 2.1, "isochoric_heat_capacity_MJ_per_m3_K": 2.39, "heat_carriers": {"median_free_path_nm": 18, "median_speed_km_per_s": 3.2, "median_lifetime_ps": 5.5, "percent_of_heat_capacity_that_carries_half_the_heat": 1.5}, "frequency_below_which_heat_is_carried_cm-1": {"50%": 75, "90%": 217}, "percent_of_heat_by_frequency_cm-1": {"0 to 50": 25, "50 to 100": 43, "100 to 150": 16, "150 to 200": 5, "200 to 250": 4, "250 to 300": 3, "300 to 350": 2, "over 350": 3}, "percent_of_heat_by_branch": {"1": 21, "2": 33, "3": 20, "4": 6, "5": 3, "6": 2, "7 to 42": 15}, "modes_that_carry_the_most_heat": [{"branch": 3, "at": "q = (0, 0, 1/7)", "equivalent_wavevectors": 2, "frequency_cm-1": 49, "speed_km_per_s": 6.3, "lifetime_ps": 24, "percent_of_heat": 3.1}, {"branch": 2, "at": "q = (0, 1/9, 1/9)", "equivalent_wavevectors": 2, "frequency_cm-1": 29, "speed_km_per_s": 3.4, "lifetime_ps": 54, "percent_of_heat": 2.3}, {"branch": 3, "at": "q = (0, 1/9, −2/63)", "equivalent_wavevectors": 2, "frequency_cm-1": 54, "speed_km_per_s": 5.9, "lifetime_ps": 16, "percent_of_heat": 2.0}, {"branch": 3, "at": "q = (1/9, 0, 1/7)", "equivalent_wavevectors": 2, "frequency_cm-1": 54, "speed_km_per_s": 6.0, "lifetime_ps": 14, "percent_of_heat": 1.7}, {"branch": 2, "at": "q = (1/9, 0, 0)", "equivalent_wavevectors": 2, "frequency_cm-1": 28, "speed_km_per_s": 3.6, "lifetime_ps": 37, "percent_of_heat": 1.7}, {"branch": 3, "at": "q = (1/9, 0, 0)", "equivalent_wavevectors": 2, "frequency_cm-1": 54, "speed_km_per_s": 6.8, "lifetime_ps": 10, "percent_of_heat": 1.7}, {"branch": 2, "at": "q = (1/9, 0, 1/7)", "equivalent_wavevectors": 2, "frequency_cm-1": 35, "speed_km_per_s": 4.1, "lifetime_ps": 28, "percent_of_heat": 1.7}, {"branch": 2, "at": "q = (1/9, 1/9, 1/9)", "equivalent_wavevectors": 2, "frequency_cm-1": 38, "speed_km_per_s": 3.6, "lifetime_ps": 32, "percent_of_heat": 1.4}], "heat_capacity_weighted_anharmonic_linewidth_percent_of_frequency": 2.0, "cubic_forces_at_classical_thermal_displacements_percent_of_harmonic": 12, "four_phonon_percent_of_heat_carrying_phonons_scattering": 20, "tunnelling_percent_of_conductivity": 6}, "ground_state": {"method": "r²SCAN", "program": "dft", "energy_above_hull_meV_per_atom": 0, "magnetic_order": "none"}, "notes_on_the_results": {"notes": ["The direction of the lowest principal value lies 23° from b.", "The conductivity would be 29% higher without four-phonon scattering, and 1% lower in the relaxation-time approximation.", "Our own correction for the longest sound waves, which phono3py's mesh samples poorly, gives 12% of the conductivity.", "The grains' walls are taken to scatter every phonon. The conductivity in grains includes 0.31 W/(m K) of tunnelling, which was calculated again with the walls' scattering added to the modes' widths. The values by axis within one grain include tunnelling.", "Tunnelling isn't calculated again for the mean values without four-phonon scattering and with one isotope of each element, but is held at 0.31 W/(m K).", "By the fitted force constants, the lowest optical mode at Γ is 77 cm⁻¹, with 84% of its kinetic energy on O (40% on O2 and 37% on O3) and 10% on S; and the lowest mode of the waves that double the cell, at q = (0, 1/2, 0), is 64 cm⁻¹, with 76% of its kinetic energy on O (40% on O2 and 25% on O3) and 12% on Ga (12% on Ga2). A mode can be low because its atoms are heavy, so these shares needn't show which atom is held most loosely.", "A separate calculation of its harmonic spectrum, by frozen waves, found no imaginary mode at its own wavevectors."]}, "run_times": {"this_property": ["Drawing of randomly displaced supercells: 2 s on 4 vCPUs (Intel Xeon).", "r²SCAN single point, 72 runs: from 6 s (56 atoms, 2×2×2 k-mesh) to 15 s (70 atoms, 12 k-points) on 16 vCPUs, summing to 10 min.", "r²SCAN single point, 74 runs: from 9 s (42 atoms, 4 k-points) to 23 s (42 atoms, 12 k-points) on 4 vCPUs, summing to 21 min.", "r²SCAN DFPT permittivity and Born charges with their ground state (14 atoms, 72 k-points, further k-points of its own for the field's response): 17 s on 16 vCPUs (AMD EPYC).", "phono3py and FourPhonon, phonon Boltzmann transport with three-phonon scattering and randomly sampled four-phonon processes, after a fit of force constants to given forces (14 atoms, 567 three-phonon q-points): 8.5 min on 16 vCPUs (Intel Xeon).", "Together these used 6.5 vCPU-hours."]}}